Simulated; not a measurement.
{"series": "N on As's site in different crystals", "what_changes": "the host, in order of its band gap", "about": "These values are gathered from the members' own records, and the series may have further members that aren't given here. A pair of members is compared in the methods that have both. The methods disagree on it if two put it in opposite orders, each by more than any stated margin, and it's otherwise too close to tell if one is within that margin. Signs are counted likewise. A percentage is null where the mean size is within the margin. Agreement between methods doesn't show that they're right.", "quantities": [{"quantity": "the acceptor level, at which it turns negative, in eV above the valence-band top", "methods_and_checks": ["Each member is one guest atom in a supercell at one k-point, corrected for the cell's size, and usually by a larger cell in r²SCAN, which in narrow gaps has four. With VASP its structures were searched for in PBEsol and relaxed in r²SCAN, with rVV10 where that is named. The hybrids HSE06 and DD-RSH-CAM, in our DFT code, start mainly from those and from each other's, and r²SCAN's levels are set against HSE06's band edges, so the three aren't independent. Spin–orbit coupling is left out. Where an element has several sites, members may be on different ones. A value that isn't settled is left out, and the members' own records have further doubts. On 104 measured levels r²SCAN was 14% of the gap off on average, which passed our mark. It missed on 3d metals on a site and in Ge. On 105 measured levels HSE06 was 13% of the gap off on average, which passed our mark. It missed on 3d metals on a site, on interstitials and in Ge. On 98 measured levels DD-RSH-CAM was 16% of the gap off on average, which passed our mark. It missed on 3d metals on a site, on interstitials, in Ge, on single acceptors, on interstitial hydrogen and on 3d metals. The tests of the method as it's run here weren't blind: the calculation, and our rules for which values count, were refined after results on those cases had been seen, though nothing was fitted to them. In earlier blind tests against measurement, all three passed our mark on hydrogen and missed it on single donors, and r²SCAN passed it on 3d metals and missed it on single acceptors. A level in the gap is never negative, so the tally of signs says nothing here."], "members": [{"member": "InAs (F-43m)", "note": "None was found in each method."}, {"member": "In3AlAs4 (P-43m)", "note": "None was found in each method."}, {"member": "GaAs (F-43m)", "note": "None was found in each method."}, {"member": "Al2SbAs (P-4m2)", "note": "None was found in each method."}, {"member": "Ga7AlAs8 (F-43m)", "note": "None was found in each method."}, {"member": "Al4Sb3As (P-43m)", "note": "None was found in r²SCAN+rVV10 and HSE06. None is counted, though there may be one, in DD-RSH-CAM."}, {"member": "Ga3AlAs4 (P-43m)", "note": "None was found in each method."}, {"member": "BAs (F-43m)", "r²SCAN": 1.64, "HSE06": 1.77, "DD-RSH-CAM": 1.73}, {"member": "Al8SbAs7 (F-43m)", "note": "None was found in each method."}, {"member": "GaAlAs2 (P-4m2)", "note": "None was found in r²SCAN and HSE06. It isn't settled in DD-RSH-CAM."}, {"member": "AlAs (F-43m)", "note": "None was found in each method."}, {"member": "InAl3As4 (P-43m)", "note": "It is (0/−2) in r²SCAN and HSE06. It isn't settled in DD-RSH-CAM.", "r²SCAN": 2.1, "HSE06": 2.12}], "agreement": {"margin": 0.05, "all methods": {"on_each_member's_sign": {"agree": 2, "disagree": 0}, "on_each_pair's_order": {"agree": 1, "disagree": 0}}, "HSE06 against r²SCAN": {"on_each_member's_sign": {"agree": 2, "disagree": 0}, "on_each_pair's_order": {"agree": 1, "disagree": 0}, "mean_difference": 0.075, "mean_absolute_difference_as_percent_of_the_mean_size": 4.0, "mean_absolute_difference_in_changes_between_members_as_percent_of_their_mean_size": 23.9}}}, {"quantity": "formation energy from the elements at 0 K, with the Fermi level in mid-gap, in eV", "methods_and_checks": ["The guest comes from its element at 0 K, and any atom that it replaces returns to its own, so no compound limits their chemical potentials. The Fermi level is in the middle of HSE06's gap, and each method has its own lowest charge there. The elements have r²SCAN's structures and magnetic orders in each method, but for weak moments and moves worth under 0.05 eV, and any change that r²SCAN found in a larger supercell is added in each. Unless it's noted otherwise, the r²SCAN and rev-vdW-DF2 values are VASP's, shifted by our DFT code's difference from it on single points in r²SCAN. The HSE06 value comes from the same code and supercells as its levels, with no dispersion forces. The rev-vdW-DF2 value comes from single points in VASP on r²SCAN's structures and spins, at each charge within 0.5 eV of the lowest in r²SCAN. HSE06's and rev-vdW-DF2's formation energies haven't been checked against measurements."], "members": [{"member": "InAs (F-43m)", "r²SCAN+rVV10": 1.54, "HSE06": 1.91, "rev-vdW-DF2": 1.13}, {"member": "In3AlAs4 (P-43m)", "r²SCAN+rVV10": 1.06, "HSE06": 1.41, "rev-vdW-DF2": 0.64}, {"member": "GaAs (F-43m)", "r²SCAN": 1.41, "HSE06": 1.56, "rev-vdW-DF2": 0.9}, {"member": "Al2SbAs (P-4m2)", "r²SCAN+rVV10": 0.57, "HSE06": 0.89, "rev-vdW-DF2": 0.11}, {"member": "Ga7AlAs8 (F-43m)", "r²SCAN": 1.04, "HSE06": 1.21, "rev-vdW-DF2": 0.52}, {"member": "Al4Sb3As (P-43m)", "r²SCAN+rVV10": 0.77, "HSE06": 1.12, "rev-vdW-DF2": 0.33}, {"member": "Ga3AlAs4 (P-43m)", "r²SCAN": 1.03, "HSE06": 1.18, "rev-vdW-DF2": 0.51}, {"member": "BAs (F-43m)", "r²SCAN": 1.5, "HSE06": 1.79, "rev-vdW-DF2": 0.93}, {"member": "Al8SbAs7 (F-43m)", "r²SCAN": 0.41, "HSE06": 0.63, "rev-vdW-DF2": -0.09}, {"member": "GaAlAs2 (P-4m2)", "r²SCAN": 0.7, "HSE06": 0.88, "rev-vdW-DF2": 0.18}, {"member": "AlAs (F-43m)", "r²SCAN": 0.25, "HSE06": 0.47, "rev-vdW-DF2": -0.24}, {"member": "InAl3As4 (P-43m)", "r²SCAN": 0.5, "HSE06": 0.75, "rev-vdW-DF2": 0.0}], "agreement": {"margin": 0.1, "all methods": {"on_each_member's_sign": {"agree": 9, "disagree": 1, "too_close_to_tell": 2}, "on_each_pair's_order": {"agree": 60, "disagree": 0, "too_close_to_tell": 6}}, "rev-vdW-DF2 against HSE06": {"on_each_member's_sign": {"agree": 9, "disagree": 1, "too_close_to_tell": 2}, "on_each_pair's_order": {"agree": 60, "disagree": 0, "too_close_to_tell": 6}, "mean_difference": -0.74, "mean_absolute_difference_as_percent_of_the_mean_size": 64.3, "mean_absolute_difference_in_changes_between_members_as_percent_of_their_mean_size": 12.7}, "r²SCAN against HSE06": {"on_each_member's_sign": {"agree": 8, "disagree": 0}, "on_each_pair's_order": {"agree": 25, "disagree": 0, "too_close_to_tell": 3}, "mean_difference": -0.204, "mean_absolute_difference_as_percent_of_the_mean_size": 19.2, "mean_absolute_difference_in_changes_between_members_as_percent_of_their_mean_size": 10.7}, "r²SCAN+rVV10 against HSE06": {"on_each_member's_sign": {"agree": 4, "disagree": 0}, "on_each_pair's_order": {"agree": 6, "disagree": 0}, "mean_difference": -0.347, "mean_absolute_difference_as_percent_of_the_mean_size": 26.1, "mean_absolute_difference_in_changes_between_members_as_percent_of_their_mean_size": 4.5}}}]}